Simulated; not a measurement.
{"formula": "K6Br2Cl3F", "space_group": "C2/m", "property": "refractive index and optical absorption", "method": {"name": "r²SCAN+rVV10 by independent particles, moved to HSE06's gap, without excitons, local fields, phonons or spin–orbit coupling", "program": "dft", "known_error": "In our tests on 54 crystals with direct gaps over 1.2 eV, it missed the refractive index measured below the gap by 3% on average, while Abbe numbers were about a quarter too high, and absorption near the edge was often only half the measured."}, "notes": ["The onsets rest on HSE06's gap, which is too narrow in such halides, and leave out excitons, which lower a real edge and so take back part of that error. In our tests on five, that gap lay from 1.5 eV under the measured edge of absorption to 0.3 above it.", "The remaining notes are on the crystal's structure and ground state.", "The gap of a halide in r²SCAN+rVV10 is typically 25 to 35% too narrow, by our tests."], "caution": "Some of these results are doubtful; see the notes after them.", "values": {"refractive_index_at_long_wavelengths": 1.55, "electronic_permittivity": 2.42, "refractive_index_at_589_nm": 1.57, "birefringence_at_long_wavelengths": 0.004, "birefringence_at_589_nm": 0.005, "abbe_number": 47, "onset_of_direct_absorption_at_1_per_μm_eV": 6.02, "onset_above_band_gap_eV": 0.1, "onset_of_direct_absorption_at_10_per_μm_eV": 7.17, "direct_absorption_at_589_nm_per_μm": 0, "efficiency_of_an_ideal_solar_cell_0.5_μm_thick_by_direct_absorption_percent": 0.0}, "structure": {"cell": {"a": 19.095, "b": 4.383, "c": 8.832, "beta": 103.25}, "sites": [["K", "4i", 0.1531, 0, 0.5683], ["K", "4i", 0.1636, 0, 0.094], ["K", "4i", 0.496, 0, 0.722], ["Br", "4i", 0.3353, 0, 0.1688], ["Cl", "2a", 0, 0, 0], ["Cl", "4i", 0.3307, 0, 0.66], ["F", "2c", 0, 0, 0.5]], "relaxed_in": "r²SCAN+rVV10", "starting_structure": "a calculated one from the Alexandria database"}, "ground_state": {"method": "r²SCAN+rVV10", "program": "dft", "energy_above_hull_meV_per_atom": 49, "magnetic_order": "none"}, "notes_on_the_results": {"notes": ["Every transition is moved up by 0.73 eV, which makes the least direct gap 5.92 eV, as in HSE06. That is also its band gap.", "The transition across r²SCAN+rVV10's least direct gap, at Γ, is allowed: its Kane energy 2|p|²/m is 1.34 eV, as a mean over polarisations. Another strong transition lies only 0.10 eV higher, and isn't counted.", "Some polarisation reaches 1 per μm at 5.94 eV, and at 6.13 eV all of them do, a spread of 0.19 eV. The first polarisation lies along b and the last at 35° from c, 90° apart.", "Up to 13 eV, the mean ε₂, smoothed by 0.1 eV, has peaks of 3.5 at 8.9 eV and 3.6 at 11.4 eV.", "Spin–orbit coupling, which is left out, narrows the band gap by 0.09 eV, and may move the onsets by as much."]}, "run_times": {"this_property": ["HSE06 single point with band energies (12 atoms, 15 k-points, bands at 5 k-points): 12 s on 16 vCPUs (Intel Xeon).", "r²SCAN+rVV10 single point with independent-particle optics (12 atoms, 60 k-points, 30-point k-mesh for the optics, 112 bands, k·p interpolation between the k-points): 65 s on 4 vCPUs (Intel Xeon).", "r²SCAN+rVV10 single point with independent-particle optics (12 atoms, 60 k-points, 1 k-point for the optics, 35 empty bands): 45 s on 4 vCPUs (Intel Xeon).", "Together these used 11 vCPU-minutes."]}}